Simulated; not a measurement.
{"formula": "GdB6", "space_group": "Pm-3m", "property": "the thermal expansion, the Grüneisen parameter, and the volume and bulk modulus when warm", "method": {"name": "quasi-harmonic phonons, starting from the crystal as relaxed in r²SCAN", "program": "The DFT code; the learned potential PET-OMat", "settings": {"functional": "PBEsol", "axes": false}, "run_in": "PBEsol", "by_quantity": ["bulk modulus: PBEsol, Reuss's bound at 300 K, on the crystal relaxed again in that", "Grüneisen parameter, linear thermal expansion: PBEsol, quasi-harmonic to first order, at 300 K, on the crystal relaxed again in that", "heat capacity: PBEsol, quasi-harmonic to first order, at constant pressure, with the electrons' part, if any, at 300 K, on the crystal relaxed again in that", "mean linear thermal expansion: PBEsol, quasi-harmonic to first order, on the crystal relaxed again in that"], "in_general": "Phonons at a few wavevectors are calculated with the crystal pulled and pushed, after relaxing it in the chosen functional. Grüneisen's relation gives the expansion, at the volume of 0 K. Further anharmonicity and magnetic disorder are left out. For 50 simple crystals at 300 K, PBEsol and r²SCAN were typically 5–10% off measurement, and one time in ten a quarter off (Adachi, 2009; Corruccini and Gniewek, 1961; others). The DFT code gives the forces and stresses. Our own scripts take the compliance and the phonons by finite differences, and sum over the modes. Learned potentials, on structures that they relaxed, usually guide the choice of wavevectors and swelling.", "caveats": ["Learned potentials only chose its wavevectors and screened its stability.", "This first-order formula was chosen here over the full quasi-harmonic one because it matched measured expansions better, and this crystal may have been among those compared."]}, "values": {"mean_linear_thermal_expansion_at_300_K_by_PBEsol_in_10⁻⁶/K": 6.8, "mean_linear_thermal_expansion_from_300_to_1000_K_by_PBEsol_in_10⁻⁶/K": 9.1, "mean_Grüneisen_parameter_at_300_K_by_PBEsol": 1.47, "thermal_pressure_coefficient_at_300_K_by_PBEsol_in_MPa/K": 3.43, "Reuss_bulk_modulus_at_300_K_by_PBEsol_in_GPa": "165.1 (and 172.6 at 0 K without vibrations)", "heat_capacity_at_constant_pressure_at_300_K_by_PBEsol_in_J/(K·mol_of_atoms)": 14.0, "volume_at_300_K_with_vibrations_by_PBEsol_in_Å³_per_atom": "9.9 (and 9.76 without them)", "mean_linear_thermal_expansion_at_300_K_in_the_full_quasi-harmonic_approximation_by_PBEsol_in_10⁻⁶/K": 7.1, "share_of_the_positive_part_of_the_expansion_at_300_K_that_modes_with_a_negative_Grüneisen_parameter_cancel_by_PBEsol_in_%": 2}, "structure": {"cell": {"a": 4.1}, "sites": [["Gd", "1a", 0, 0, 0], ["B", "6f", 0.1991, 0.5, 0.5]], "relaxed_in": "r²SCAN", "starting_structure": "a measured one from the Crystallography Open Database"}, "notes_on_the_results": {"notes": ["Thermal expansion, quasi-harmonic to first order, in the DFT code with PBEsol, after relaxing the crystal again in that method, to 9.76 Å³ per atom. Its largest moment there is 6.78 μB, where r²SCAN gave 6.97. The phonons are frozen waves at 6 special wavevectors, in supercells of up to 42 atoms, with the crystal pulled and pushed by up to 0.8%. As a check, a set that samples the zone more coarsely (2 special wavevectors, in supercells of up to 28 atoms) gives a mean coefficient of 6.9 × 10⁻⁶/K and a mean Grüneisen parameter of 1.48. Both sets were chosen by the learned potential PET-OMat, which gives 10.9 × 10⁻⁶/K for the mean coefficient, on a structure that the potential relaxed and DFT didn't.", "At 300 K the mean linear coefficient is 6.8 × 10⁻⁶/K. The mean coefficient is 4.5 at 100 K, 5.6 at 200 K, 7.8 at 400 K, 8.6 at 500 K, 9.5 at 700 K, 10.3 at 1000 K and 10.7 at 1300 K, and averages 9.1 from 300 to 1000 K. The modes and the stiffness are kept as at 0 K, so a real crystal's coefficient usually rises further when hot.", "At 300 K the coefficient is the mean Grüneisen parameter, 1.47, times the heat capacity, 2.34 J/(K cm³), over three times the bulk modulus, 167.2 GPa by Reuss's bound, all at the volume that zero-point motion gives at 0 K. The first two multiply to the thermal pressure coefficient, by which the pressure rises at fixed volume: 3.43 MPa/K. The full quasi-harmonic approximation, which lets the crystal soften as it swells and here, as a simplification, takes each frequency as a straight line in the strain, gives 7.1 × 10⁻⁶/K, which is no surer.", "The lowest third of the modes, at 206 cm⁻¹ on average and with 57% of their kinetic energy on B, have a Grüneisen parameter of 1.98, and add 5.0 × 10⁻⁶/K to the mean coefficient. For the middle third (592 cm⁻¹, 100% on B) those are 0.70 and 1.0, and for the highest (1000 cm⁻¹, 100% on B) 1.03 and 0.6. In the coarser set of wavevectors the parameters differ from these by up to 0.07, and the frequencies by up to 2%. The electrons add 0.2 × 10⁻⁶/K to the mean coefficient. Modes with a negative Grüneisen parameter cancel 2% of what the rest adds. In the coarser set that share is 1%.", "Zero-point motion changes the static crystal's volume by +1.06%, and warming to 300 K by a further +0.43%, which makes 9.90 Å³ per atom. That takes the bulk modulus from the static crystal's 172.6 GPa to 165.1. The heat capacity at 300 K is 13.9 J/(K·mol of atoms) at constant volume, and 14.0 at constant pressure. Of each, 0.2 is the electrons'.", "The calculated modes' frequencies follow, in cm⁻¹ at the volume of 0 K, with each one's Grüneisen parameter under an even pressure in brackets. At q = (1/6, 1/6, 0), which stands for 14.8% of the zone: 45 (2.51), 62 (3.65), 66 (2.73), 151 (1.70), 227 (1.40), 262 (1.29), 464 (0.52), 479 (0.60), 524 (−0.10), 526 (1.10), 556 (0.53), 569 (0.35), 723 (0.96), 724 (0.96), 730 (1.01), 861 (0.96), 882 (1.01), 891 (0.98), 1177 (1.29), 1179 (1.31), 1307 (1.39). At q = (1/3, 1/6, 1/6), which stands for 29.6% of the zone: 59 (4.36), 62 (3.70), 68 (3.36), 262 (0.79), 274 (0.71), 363 (0.78), 392 (0.27), 466 (0.44), 486 (0.15), 547 (0.86), 556 (0.72), 582 (0.52), 719 (1.01), 729 (1.05), 730 (1.06), 836 (0.86), 886 (0.89), 923 (0.99), 1177 (1.31), 1188 (1.35), 1276 (1.38). At q = (1/2, 1/6, 0), which stands for 14.8% of the zone: 57 (4.35), 61 (4.00), 62 (4.46), 223 (0.50), 306 (0.86), 336 (0.08), 396 (−0.16), 472 (1.05), 505 (0.19), 542 (0.98), 552 (0.83), 575 (0.49), 716 (0.97), 728 (1.02), 736 (1.06), 819 (0.84), 909 (0.94), 922 (0.91), 1172 (1.30), 1194 (1.38), 1272 (1.38). At q = (1/2, 1/3, 1/6), which stands for 29.6% of the zone: 60 (4.21), 66 (3.61), 69 (3.46), 246 (−0.42), 312 (0.40), 342 (0.04), 399 (0.44), 484 (0.46), 522 (0.80), 570 (0.69), 578 (0.71), 588 (0.60), 718 (1.07), 725 (1.08), 732 (1.15), 788 (0.78), 874 (0.86), 951 (0.96), 1188 (1.32), 1199 (1.35), 1243 (1.36). At M, which stands for 3.7% of the zone: 56 (4.58), 2 × 72 (3.25), 195 (−1.24), 281 (0.00), 2 × 403 (−0.10), 2 × 485 (1.17), 585 (0.61), 2 × 596 (0.62), 2 × 723 (1.03), 740 (1.23), 761 (0.75), 895 (0.97), 950 (0.84), 2 × 1200 (1.35), 1237 (1.35). At q = (1/2, 1/2, 1/3), which stands for 7.4% of the zone: 65 (3.93), 2 × 67 (3.80), 195 (−1.27), 2 × 247 (−0.48), 512 (0.51), 2 × 576 (0.65), 595 (0.64), 2 × 599 (0.63), 2 × 718 (1.19), 719 (1.24), 758 (0.74), 806 (0.77), 975 (1.07), 2 × 1206 (1.33), 1216 (1.33). Here q is in the reciprocal axes of the conventional cell.", "In DFT the crystal is stable at the wavevectors that were calculated, near the volume that zero-point motion gives it, and hasn't been tested elsewhere. The electrons are smeared by 0.25 eV, which can hide an instability that comes from states near the Fermi level. The crystal is stable throughout the zone in the learned potential PET-OMat, on a structure that the potential relaxed and DFT didn't. Left out are defects, melting and other changes of phase, and any anharmonicity beyond the modes' shift with strain. The spins keep their order at 0 K, so what its loss does to the volume, which makes Invar and other magnets shrink, is left out too."]}, "run_times": {"this_calculation": ["PBEsol single point, 14 runs (14 atoms, spin-polarised): from 9 s (72 k-points) to 66 s (648 k-points) on 4 vCPUs (Intel Xeon), summing to 10 min.", "PBEsol single point, 64 runs (spin-polarised): from 14 s (14 atoms, 192 k-points) to 3.6 min (42 atoms, 80 k-points) on 16 vCPUs, summing to 80 min.", "PBEsol relaxation (14 atoms, 300 k-points, spin-polarised, 5 steps): 21 s on 16 vCPUs (Intel Xeon).", "The learned potential PET-OMat, relaxation, and quasi-harmonic phonons in supercells (7-atom unit cell): 60 s on 4 vCPUs (AMD EPYC).", "Together these used 22 vCPU-hours."]}}